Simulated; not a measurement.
{"formula": "LiV3O8", "space_group": "P2_1/m", "property": "the optical frequencies, with the atoms that move in each", "method": {"name": "lattice dynamics at Γ, starting from the crystal as relaxed in LAK", "program": "VASP 6.6.1", "run_in": "LAK", "as_run": ["VASP calculated the vibrations at Γ from displacements in LAK, for the relaxed crystal."], "in_general": "The harmonic frequencies at the zone centre of the primitive cell are calculated in the ground state's own method and magnetic order, for a metal or an insulator. They leave out the longitudinal shift, anharmonicity and the rest of the zone, so they can't show that a crystal is stable. Against 15 or more crystals' measurements, r²SCAN's and HSE06's highest frequency was typically 2 or 3% off, more if soft. Our DFT code gives the force constants, or VASP the forces on displaced atoms, from which our own scripts take them. The scripts impose the crystal's symmetry and the acoustic sum rule, and find the modes."}, "notes": ["VASP calculated the vibrations at Γ from displacements in LAK, for the relaxed crystal."], "values": {"lowest_optical_vibration_at_Γ_in_cm⁻¹": 44, "highest_vibration_at_Γ_without_the_longitudinal_shift_in_cm⁻¹": 1062}, "structure": {"cell": {"a": 6.689, "b": 3.56, "c": 11.813, "beta": 104.46}, "sites": [["Li", "2e", 0.1811, 0.25, 0.1815], ["V", "2e", 0.6983, 0.25, 0.0371], ["V", "2e", 0.7272, 0.25, 0.3078], ["V", "2e", 0.866, 0.25, 0.5823], ["O", "2e", 0.0539, 0.25, 0.4273], ["O", "2e", 0.1814, 0.25, 0.6755], ["O", "2e", 0.3928, 0.25, 0.9596], ["O", "2e", 0.501, 0.25, 0.2218], ["O", "2e", 0.667, 0.25, 0.4518], ["O", "2e", 0.7591, 0.25, 0.6895], ["O", "2e", 0.826, 0.25, 0.9375], ["O", "2e", 0.8721, 0.25, 0.1725]], "relaxed_in": "LAK", "starting_structure": "a calculated one from the Materials Project"}, "notes_on_the_results": {"notes": ["Optical vibrations at Γ in cm⁻¹, each with the element that has the largest share of its kinetic energy: 44 (79% Li), 56 (43% Li), 71 (59% O), 71 (56% V), 78 (48% Li), 83 (51% V), 102 (74% V), 115 (64% V), 137 (71% V), 148 (50% O), 148 (48% O), 169 (60% V), 187 (64% Li), 189 (62% Li), 195 (55% O), 211 (59% O), 212 (52% O), 214 (85% O), 222 (61% O), 231 (68% O), 244 (76% O), 247 (81% O), 251 (76% O), 253 (91% O), 258 (65% O), 259 (72% O), 267 (71% O), 269 (73% O), 274 (85% O), 282 (71% O), 287 (78% O), 287 (80% O), 307 (75% O), 312 (67% O), 316 (91% O), 316 (91% O), 318 (91% O), 326 (78% O), 334 (56% O), 357 (83% Li), 368 (51% Li), 393 (84% O), 395 (66% O), 454 (95% O), 454 (86% O), 458 (92% O), 486 (86% O), 488 (88% O), 490 (96% O), 505 (83% O), 518 (85% O), 523 (85% O), 551 (100% O), 565 (75% O), 596 (69% O), 624 (99% O), 626 (65% O), 659 (99% O), 712 (87% O), 722 (81% O), 745 (97% O), 810 (74% O), 830 (82% O), 972 (75% O), 988 (75% O), 1004 (75% O), 1007 (74% O), 1047 (74% O), 1062 (74% O). In a polar crystal these are the transverse frequencies.", "Each element's frequency in cm⁻¹, if one of its atoms moved in every primitive cell, all in step, with the other atoms held, as a root mean square over sites and directions: Li 257, V 416 and O 511. That leaves out the forces between an atom and its own copies, the nearest 3.6 Å away, so an atom that moved alone could be far faster. The root mean square of all the frequencies at Γ, with the three acoustic ones as zero, is 472 cm⁻¹."]}, "run_times": {"this_calculation": ["VASP, LAK forces in one displaced cell for Γ phonons, 48 runs (24 atoms, 60 k-points): 4.6 to 14 min each on 16 vCPUs, summing to 6.6 h."]}}